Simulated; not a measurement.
{"material": "amorphous C₅₅Si₃₃N₁₂ at 2.682 g/cm³", "nominal_atomic_percent": {"C": 55.0, "N": 12.0, "Si": 33.0}, "how_its_cells_were_made": "Learned potentials (NEPs) cooled 6 melts of about 100 atoms (starting temperature 3900 to 4200 K) at 8.5 to 36 K/ps, at the stated density. Of several coolings of each, the amorphous one of lowest energy was annealed by the learned potential PET-MAD. The amorphous ones were 6 from NEP89. VASP, in r²SCAN+rVV10 without spin, then relaxed each glass's atoms at 0 K. Springs hindered gas molecules from forming while it was hot. The density is an input. So fast a quench leaves far more dangling bonds than a real film has, and the composition may really crystallise or unmix.", "cell": "Number 5 of 6. One cell's values scatter about the glass's.", "atoms_in_the_cell": {"C": 55, "N": 12, "Si": 33}, "structure": {"method": "A learned potential's quench, last relaxed in r²SCAN+rVV10 by our DFT code.", "cubic_cell_side_angstrom": 10.282, "positions_angstrom": {"C": [[9.15, 4.48, 8.94], [6.07, 4.0, 6.04], [6.98, 4.95, 3.64], [4.94, 8.11, 4.23], [1.74, 9.64, 2.31], [2.79, 0.02, 4.41], [7.33, 8.32, 6.35], [8.65, 0.87, 3.22], [2.42, 2.51, 3.84], [2.64, 9.31, 10.2], [2.37, 8.94, 1.35], [7.77, 5.93, 3.8], [2.91, 4.01, 9.22], [4.8, 1.68, 1.52], [1.8, 8.92, 9.19], [5.51, 0.26, 3.43], [7.02, 1.35, 7.26], [8.24, 5.2, 6.65], [8.07, 8.42, 7.56], [6.27, 3.17, 4.82], [5.8, 1.25, 6.83], [0.01, 7.1, 5.46], [5.08, 7.33, 5.46], [9.5, 8.42, 7.88], [8.33, 1.43, 7.45], [6.48, 0.09, 2.3], [1.69, 6.68, 8.13], [6.34, 3.75, 3.56], [4.02, 5.49, 3.09], [3.96, 2.82, 9.13], [4.01, 9.84, 9.89], [4.59, 3.86, 6.36], [5.98, 7.81, 6.51], [9.14, 5.26, 7.7], [0.11, 4.75, 9.98], [3.67, 5.38, 4.42], [9.55, 4.97, 1.02], [2.29, 8.17, 7.95], [9.91, 1.39, 2.97], [2.0, 9.37, 3.77], [3.03, 7.6, 1.5], [5.65, 9.28, 4.19], [8.07, 0.61, 4.6], [10.19, 4.28, 4.16], [4.2, 6.2, 5.57], [6.83, 4.82, 6.84], [4.19, 5.34, 6.82], [3.23, 1.23, 3.64], [2.59, 6.57, 0.7], [1.86, 2.07, 0.84], [1.86, 8.81, 6.6], [5.56, 7.73, 7.94], [7.79, 0.42, 2.15], [3.91, 4.42, 1.98], [4.35, 1.04, 2.85]], "N": [[1.9, 3.96, 6.48], [2.89, 1.48, 6.83], [9.91, 0.01, 0.25], [8.41, 2.25, 10.17], [6.98, 9.87, 9.92], [0.28, 1.83, 5.78], [6.02, 7.16, 1.86], [7.53, 6.91, 9.99], [5.01, 5.77, 9.71], [0.61, 2.32, 8.47], [10.19, 7.52, 0.24], [6.67, 4.38, 0.92]], "Si": [[6.32, 1.33, 4.93], [1.31, 3.24, 9.77], [0.01, 6.69, 7.33], [0.68, 0.76, 1.53], [9.2, 5.58, 5.01], [7.0, 8.31, 9.04], [9.18, 2.56, 8.6], [9.27, 0.75, 6.0], [3.07, 10.15, 6.27], [8.29, 0.57, 0.37], [0.52, 2.51, 4.22], [8.85, 6.77, 0.88], [6.27, 6.07, 0.52], [7.55, 7.46, 2.75], [0.02, 8.93, 9.55], [5.49, 5.85, 8.02], [1.1, 6.43, 9.91], [4.32, 2.31, 7.44], [8.18, 3.93, 0.26], [2.34, 3.35, 2.17], [3.63, 5.12, 0.23], [2.56, 5.05, 7.67], [3.07, 3.78, 5.15], [5.52, 3.4, 1.86], [3.58, 1.59, 0.09], [0.01, 8.95, 6.3], [4.47, 7.22, 2.66], [5.56, 10.24, 0.66], [0.3, 4.52, 2.47], [4.09, 8.89, 8.07], [1.4, 2.37, 6.95], [7.46, 9.04, 4.63], [1.77, 7.79, 4.98]]}}, "density": {"method": "It's an input.", "g_per_cm3": 2.68}, "pressure": {"method": "The static pressure at that density, in r²SCAN+rVV10 by our DFT code.", "known_error": "It was within 1.5 GPa of VASP's in 19 films. It depends on the quench, and isn't a prediction of a deposited film's stress.", "gpa": -1.6}, "thermal_conductivity": {"method": "Calculated by the harmonic theory of Allen and Feldman, in r²SCAN+rVV10 without spin, by our plane-wave PAW DFT code. That relaxed the cell's atoms again at its volume, to 0.003 eV/Å, and found its force constants by perturbation theory, at 500 eV and the k-point (¼, ¼, ¼). They were interpolated to 4×4×4 wavevectors. The long-ranged forces of the Born charges are left out in this cell, where the filled and empty levels at that k-point, which may be a defect's, lie within 0.5 eV, and the levels there are smeared by 0.05 eV. A mode's diffusivity sums its couplings to the others by the heat flux, and we gave that sum's delta function a Gaussian's standard deviation of 1.9 meV, which is four spacings of the lower half of the modes. The modes have Bose–Einstein statistics, and the structure is frozen at every temperature. Anharmonicity, the long free paths of sound waves, any electrons' heat and a film's interfaces are left out.", "known_error": "It failed its check, and can read far too low. For 17 films of silicon nitride, silicon and carbon at room temperature, it gave a median 0.7 of the measured value, and 0.4 to 1.0 for eight in ten. It told them apart no better than one constant does. Hydrogenated silicon came out at a third of the measured value, and a bulk diamond-like carbon at under a tenth. Three carbon films read 0.8 to 1.5 at room temperature, and 0.4 to 0.9 at 100 K.", "cautions": ["Some of these results are doubtful; see the notes after them."], "at_300_k_w_per_m_k": 1.28, "along_x_y_and_z_at_300_k_w_per_m_k": [1.32, 1.11, 1.42], "by_temperature_w_per_m_k": {"100 K": 0.487, "150 K": 0.791, "200 K": 1.01, "250 K": 1.17, "300 K": 1.28, "400 K": 1.42, "500 K": 1.5, "600 K": 1.55}, "notes_on_the_results": {"cautions": ["In this cell, halving or doubling the Gaussian changes the value at 100 K by 22%."]}}, "run_times": ["r²SCAN+rVV10 relaxation, perturbation theory and Allen–Feldman sums in our DFT code (100 atoms): 419 s on 16 vCPUs (AMD EPYC)."]}